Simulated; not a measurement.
{"material": "amorphous Ta₀.₆B₀.₄O₂.₁ on 4H-SiC", "family": "amorphous insulators on GaN and silicon carbide", "design": {"channel": "4H-SiC", "host": "Ta", "guest": "B", "share": 0.4, "nitrogen": 0}, "what": "one cell of amorphous Ta₀.₆B₀.₄O₂.₁", "formula": "Ta20B14O71", "method": "Quenched from the melt with the learned potential PET-MAD, which also gave the vibrations, and relaxed with its cell in r²SCAN (our DFT code). The gap with vibrations is from one snapshot, so its difference from the gap at rest is noisy. A gap is at Γ. It passes over one filled level for every 20 anions, and up to as many empty ones that are spread over fewer than ten atoms. The optical permittivity is from r²SCAN in VASP.", "check_against_measurements": {"summary": "Barriers for holes were compared with 18 photoemission values from three groups, mostly of simple oxides on GaN. A change of insulator within one group's values was 0.63 eV off, against 1.03 eV for predicting no change, but among the metal oxides alone it was hardly better than predicting no change. Barriers for electrons failed the same check (1.6 eV off, no better than no change), and oxynitrides, the interface's own dipole and the other properties are unchecked.", "properties": {"barrier for holes": {"bar": "missed, with an error in a change of 0.63 eV, where 0.5 was allowed and predicting no change gives 1.03", "least_change_taken_as_resolved": "0.65 eV"}}, "failed": {"barrier for electrons": "an error in a change of 1.63 eV, against a bar of 0.50 and 1.60 for predicting no change"}}, "known_limit": "Against 12 measured cases on GaN and SiC, ten of this method's conduction edges were within about 0.8 eV, as often high as low. MgO's was about 3 eV too low, and that of an oxide of Al and Ti 1.5 eV too high. So a change in the barrier for electrons between insulators was no better than predicting none.", "caveats": ["By our own rule, a cell is partly crystallised if its cations' strongest Bragg peak is over half a perfect crystal's. Glassy ones have 0.15 to 0.4 of it, and some lie between.", "The hybrid's gaps of these glasses can miss those of real films by about 2 eV either way. Silica's is 9.9 eV against a measured 8.9 (Afanas'ev and Stesmans, 2000), and MgO's barriers on GaN are 2.3 eV for holes and 0.1 for electrons, against a measured 1.2 and 2.8 (Supardan and colleagues, 2019)."], "quench_ps": 13.8, "partly_crystallised": false, "density_g_cm3": 4.907, "optical_permittivity_zz": 3.113, "gap_ev": {"r2scan": 4.076, "hse06": 5.18, "dielectric_dependent_pbe0": 6.634, "dielectric_dependent_pbe0_with_vibrations": 6.397}, "cations": {"B": {"anions_around": 3.0, "median_bond_angstrom": 1.367}, "Ta": {"anions_around": 5.4, "median_bond_angstrom": 1.934}}, "largest_force_left_ev_angstrom": 0.061, "structure_from_learned_potential": {"lattice_angstrom": [[11.883, 0.0, 0.0], [0.0, 11.883, 0.0], [0.0, 0.0, 11.883]], "sites_fractional": [["O", 0.6152, 0.8554, 0.5369], ["O", 0.7375, 0.1154, 0.2461], ["O", 0.403, 0.7028, 0.271], ["O", 0.1736, 0.5612, 0.2295], ["O", 0.8005, 0.9376, 0.4035], ["O", 0.1968, 0.8761, 0.8173], ["O", 0.4723, 0.8648, 0.1124], ["O", 0.6034, 0.308, 0.3067], ["Ta", 0.0408, 0.7223, 0.3746], ["O", 0.1908, 0.7891, 0.6442], ["Ta", 0.2339, 0.6785, 0.532], ["O", 0.8068, 0.2995, 0.1321], ["O", 0.3177, 0.5862, 0.6411], ["Ta", 0.0728, 0.4385, 0.2198], ["Ta", 0.5173, 0.3815, 0.4347], ["O", 0.0729, 0.6496, 0.5177], ["B", 0.0369, 0.8692, 0.0009], ["O", 0.5454, 0.2367, 0.5098], ["O", 0.6527, 0.5014, 0.8325], ["O", 0.9807, 0.5392, 0.3326], ["B", 0.2181, 0.8768, 0.9303], ["B", 0.4247, 0.1507, 0.8091], ["Ta", 0.8078, 0.4897, 0.7854], ["O", 0.6489, 0.4529, 0.0927], ["O", 0.4967, 0.9025, 0.328], ["O", 0.1415, 0.8231, 0.0021], ["Ta", 0.9157, 0.0411, 0.8738], ["O", 0.6108, 0.0222, 0.0664], ["O", 0.8487, 0.7242, 0.3394], ["O", 0.8121, 0.6234, 0.1209], ["B", 0.5419, 0.5216, 0.812], ["O", 0.4122, 0.0236, 0.5355], ["O", 0.1751, 0.35, 0.1233], ["O", 0.9381, 0.8148, 0.0273], ["Ta", 0.7508, 0.273, 0.2793], ["O", 0.4319, 0.4382, 0.5605], ["B", 0.2541, 0.3189, 0.1975], ["O", 0.1938, 0.7534, 0.3812], ["O", 0.3635, 0.5093, 0.1318], ["B", 0.1356, 0.8247, 0.7352], ["O", 0.4696, 0.3206, 0.0444], ["O", 0.0088, 0.3103, 0.2986], ["O", 0.3126, 0.9271, 0.9681], ["Ta", 0.9951, 0.2381, 0.7362], ["Ta", 0.3256, 0.569, 0.2847], ["B", 0.9154, 0.9501, 0.3467], ["B", 0.7438, 0.4886, 0.5236], ["O", 0.547, 0.8651, 0.8985], ["O", 0.2738, 0.5542, 0.4333], ["O", 0.8275, 0.0405, 0.0139], ["Ta", 0.4597, 0.9863, 0.0033], ["O", 0.6975, 0.7641, 0.7902], ["Ta", 0.8747, 0.7596, 0.1681], ["Ta", 0.7439, 0.7989, 0.4402], ["O", 0.4466, 0.468, 0.3249], ["O", 0.3472, 0.2581, 0.1876], ["O", 0.9169, 0.3818, 0.7414], ["O", 0.8906, 0.9291, 0.2264], ["O", 0.4161, 0.1233, 0.0688], ["O", 0.0327, 0.979, 0.9611], ["O", 0.0161, 0.0767, 0.7504], ["O", 0.3763, 0.7708, 0.5079], ["Ta", 0.5417, 0.7638, 0.2085], ["B", 0.6213, 0.8161, 0.8441], ["O", 0.4703, 0.5213, 0.9042], ["O", 0.9757, 0.4669, 0.1066], ["O", 0.8087, 0.4463, 0.2808], ["O", 0.8878, 0.1982, 0.8568], ["O", 0.9608, 0.0633, 0.367], ["O", 0.7474, 0.489, 0.6363], ["B", 0.2449, 0.2757, 0.3959], ["Ta", 0.4123, 0.1774, 0.5687], ["O", 0.6307, 0.7326, 0.3492], ["O", 0.4766, 0.0682, 0.8637], ["O", 0.1577, 0.2116, 0.4287], ["O", 0.8316, 0.4476, 0.9394], ["O", 0.5475, 0.6396, 0.1138], ["O", 0.8391, 0.519, 0.4671], ["Ta", 0.497, 0.4848, 0.0555], ["O", 0.8331, 0.254, 0.4127], ["O", 0.8757, 0.6321, 0.7882], ["Ta", 0.8084, 0.4584, 0.0935], ["O", 0.2717, 0.2154, 0.6434], ["Ta", 0.8622, 0.7821, 0.7328], ["O", 0.8236, 0.7646, 0.5836], ["O", 0.0213, 0.726, 0.2118], ["O", 0.6463, 0.4647, 0.468], ["O", 0.3522, 0.2652, 0.4355], ["O", 0.9933, 0.8707, 0.3987], ["Ta", 0.9916, 0.205, 0.4184], ["B", 0.8733, 0.5032, 0.3586], ["Ta", 0.7455, 0.9993, 0.139], ["B", 0.4124, 0.5228, 0.6377], ["O", 0.2285, 0.3556, 0.3094], ["B", 0.246, 0.2279, 0.7547], ["O", 0.834, 0.9313, 0.7927], ["O", 0.7084, 0.8369, 0.1604], ["O", 0.9834, 0.2265, 0.5785], ["O", 0.5021, 0.5439, 0.7085], ["O", 0.3191, 0.1933, 0.8367], ["B", 0.4133, 0.2349, 0.095], ["O", 0.4766, 0.1898, 0.713], ["Ta", 0.4737, 0.8856, 0.4762], ["O", 0.1422, 0.2728, 0.783], ["O", 0.018, 0.809, 0.741]]}, "structure_after_r2scan": {"lattice_angstrom": [[11.89, -0.536, -0.149], [-0.536, 11.597, -0.405], [-0.149, -0.405, 12.081]], "sites_fractional": [["O", 0.6282, 0.8884, 0.514], ["O", 0.7195, 0.1077, 0.2542], ["O", 0.4048, 0.6909, 0.2603], ["O", 0.1813, 0.5576, 0.2137], ["O", 0.8215, 0.9466, 0.4117], ["O", 0.1973, 0.8523, 0.8141], ["O", 0.484, 0.8276, 0.0899], ["O", 0.6084, 0.308, 0.3531], ["Ta", 0.0488, 0.7421, 0.3627], ["O", 0.1892, 0.822, 0.6256], ["Ta", 0.24, 0.7065, 0.5176], ["O", 0.7984, 0.2868, 0.1429], ["O", 0.3161, 0.6281, 0.6342], ["Ta", 0.0622, 0.4438, 0.2068], ["Ta", 0.5316, 0.4198, 0.4548], ["O", 0.0777, 0.6674, 0.4971], ["B", 0.026, 0.8613, 0.9899], ["O", 0.5522, 0.3027, 0.571], ["O", 0.6249, 0.4904, 0.7796], ["O", 0.9842, 0.5624, 0.3134], ["B", 0.209, 0.8457, 0.9255], ["B", 0.4049, 0.1215, 0.8082], ["Ta", 0.7839, 0.4824, 0.7885], ["O", 0.6372, 0.4195, 0.134], ["O", 0.5144, 0.9013, 0.2999], ["O", 0.1188, 0.8027, 0.9864], ["Ta", 0.924, 0.0554, 0.898], ["O", 0.6201, 0.0046, 0.0529], ["O", 0.8528, 0.7347, 0.3349], ["O", 0.8059, 0.6135, 0.1251], ["B", 0.5165, 0.4951, 0.8144], ["O", 0.4418, 0.0607, 0.4849], ["O", 0.147, 0.3259, 0.1357], ["O", 0.9241, 0.819, 0.0272], ["Ta", 0.7449, 0.2745, 0.2927], ["O", 0.4554, 0.5086, 0.5633], ["B", 0.2364, 0.2952, 0.1927], ["O", 0.2038, 0.7763, 0.3723], ["O", 0.3597, 0.4674, 0.1356], ["B", 0.1327, 0.823, 0.7207], ["O", 0.4576, 0.2742, 0.071], ["O", 0.0237, 0.3453, 0.323], ["O", 0.3099, 0.8815, 0.9739], ["Ta", 0.9897, 0.2498, 0.7485], ["Ta", 0.3317, 0.5495, 0.2828], ["B", 0.9266, 0.9658, 0.3483], ["B", 0.7755, 0.5034, 0.5247], ["O", 0.5346, 0.8545, 0.8725], ["O", 0.2719, 0.5675, 0.4244], ["O", 0.8364, 0.0556, 0.0245], ["Ta", 0.4589, 0.9563, 0.0024], ["O", 0.6781, 0.7562, 0.7605], ["Ta", 0.8736, 0.7632, 0.1685], ["Ta", 0.75, 0.805, 0.4399], ["O", 0.4675, 0.4828, 0.3337], ["O", 0.2946, 0.2042, 0.1648], ["O", 0.893, 0.3676, 0.7754], ["O", 0.8911, 0.9395, 0.2286], ["O", 0.4192, 0.0735, 0.1056], ["O", 0.0389, 0.9718, 0.948], ["O", 0.9196, 0.0992, 0.7372], ["O", 0.3857, 0.802, 0.4948], ["Ta", 0.5485, 0.7481, 0.1997], ["B", 0.6066, 0.8067, 0.817], ["O", 0.4896, 0.4538, 0.9154], ["O", 0.9601, 0.4557, 0.0932], ["O", 0.8097, 0.4487, 0.2847], ["O", 0.9856, 0.2087, 0.909], ["O", 0.9737, 0.0864, 0.368], ["O", 0.7872, 0.4774, 0.631], ["B", 0.2685, 0.2934, 0.3962], ["Ta", 0.4288, 0.1982, 0.575], ["O", 0.6339, 0.7306, 0.3419], ["O", 0.448, 0.061, 0.886], ["O", 0.1739, 0.2376, 0.4326], ["O", 0.7714, 0.4412, 0.9421], ["O", 0.5483, 0.6078, 0.1147], ["O", 0.8705, 0.5264, 0.4665], ["Ta", 0.4951, 0.4412, 0.0695], ["O", 0.8425, 0.2622, 0.4107], ["O", 0.8524, 0.6341, 0.8081], ["Ta", 0.7929, 0.4447, 0.0968], ["O", 0.2971, 0.2488, 0.6453], ["Ta", 0.8561, 0.7762, 0.7328], ["O", 0.8126, 0.7618, 0.5805], ["O", 0.0226, 0.7409, 0.2013], ["O", 0.6708, 0.5116, 0.4785], ["O", 0.374, 0.2925, 0.4455], ["O", 0.011, 0.8944, 0.3883], ["Ta", 0.0066, 0.2323, 0.4307], ["B", 0.8853, 0.515, 0.3552], ["Ta", 0.7464, 0.9982, 0.1403], ["B", 0.4014, 0.5605, 0.6496], ["O", 0.2617, 0.3548, 0.2995], ["B", 0.2508, 0.2298, 0.7456], ["O", 0.8441, 0.9123, 0.8169], ["O", 0.7088, 0.8306, 0.1543], ["O", 0.9965, 0.2545, 0.5866], ["O", 0.434, 0.5412, 0.7574], ["O", 0.3036, 0.1702, 0.8228], ["B", 0.3925, 0.1857, 0.1123], ["O", 0.4619, 0.1361, 0.7114], ["Ta", 0.4907, 0.9117, 0.447], ["O", 0.1488, 0.2702, 0.7668], ["O", 0.015, 0.7979, 0.7237]]}, "run_times": ["r²SCAN and HSE06 on the channel's crystal in our DFT code (8 atoms): 8 s on 16 vCPUs (Intel Xeon).", "melt, quench and vibrations of the glass with PET-MAD, 6 runs (105 atoms): 1,685 to 2,879 s each on 4 vCPUs (AMD EPYC).", "r²SCAN relaxation of the glass in our DFT code, 6 runs (105 atoms): 260 to 585 s each on 16 vCPUs (AMD EPYC, Intel Xeon).", "levels of the glass in our DFT code, once with HSE06 and twice with dielectric-dependent PBE0, 6 runs (105 atoms): 234 to 442 s each on 16 vCPUs (AMD EPYC).", "melt and quench of the insulator on the channel with PET-MAD, 10 runs (279 atoms): 723 to 2,339 s each on 16 vCPUs (AMD EPYC, Intel Xeon).", "r²SCAN relaxation of the stack in our DFT code, 10 runs (375 atoms): 193 to 416 s each on 16 vCPUs (AMD EPYC, Intel Xeon)."]}